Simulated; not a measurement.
{"series": "The ions of MoCl₃₋ₙIₙ, in the gas", "what_changes": "the number of Cl ligands that I replaces, n", "about": "These values are gathered from the members' own records, and the series may have further members that aren't given here. A pair of members is compared in the methods that have both. The methods disagree on it if two put it in opposite orders, each by more than any stated margin, and it's otherwise too close to tell if one is within that margin. Signs are counted likewise. A percentage is null where the mean size is within the margin. Agreement between methods doesn't show that they're right.", "quantities": [{"quantity": "the vertical ionisation energy, in eV", "methods_and_checks": ["Single points in PySCF, in a triple-zeta basis with diffuse functions (quadruple zeta for CCSD(T)), on ωB97X-D3(BJ) structures, with a shared spin–orbit shift and, unless the value is vertical, zero-point energy. A member may never have been made. The check that follows covers only the members that are marked as within it. On 24 measured vertical ionisation energies of transition metals' compounds (d⁰ and d¹⁰ halides and oxides, metallocenes and two carbonyls), ωB97M-V is off by a mean of 0.22 eV (2.3%), which passes the limit of 5% that was set beforehand, as do its trends."], "members": [{"member": "MoCl3", "ωB97M-V": 9.31, "PBE0-D3(BJ)": 9.18, "r²SCAN-D4": 8.9, "B2GP-PLYP-D3(BJ)": 9.03, "CCSD(T)": 9.13}, {"member": "MoCl2I", "note": "In the reference determinant of B2GP-PLYP-D3(BJ), MoCl2I⁺ at the neutral's structure is a mixture of spins (⟨S²⟩ is 2.39, against 2.00 for a pure triplet), which makes B2GP-PLYP-D3(BJ) less sure.", "ωB97M-V": 9.0, "PBE0-D3(BJ)": 8.79, "r²SCAN-D4": 8.53, "B2GP-PLYP-D3(BJ)": 8.74, "CCSD(T)": 8.72}, {"member": "MoI3", "note": "ωB97M-V is 0.43 eV from CCSD(T) for this value, so the main value is unsure. In the reference determinant of B2GP-PLYP-D3(BJ), MoI3⁺ at the neutral's structure is a mixture of spins (⟨S²⟩ is 2.18, against 2.00 for a pure triplet), which makes B2GP-PLYP-D3(BJ) less sure.", "ωB97M-V": 8.52, "PBE0-D3(BJ)": 8.21, "r²SCAN-D4": 7.96, "B2GP-PLYP-D3(BJ)": 7.92, "CCSD(T)": 8.09}], "agreement": {"margin": 0.05, "all methods": {"on_each_member's_sign": {"agree": 3, "disagree": 0}, "on_each_pair's_order": {"agree": 3, "disagree": 0}}, "PBE0-D3(BJ) against ωB97M-V": {"on_each_member's_sign": {"agree": 3, "disagree": 0}, "on_each_pair's_order": {"agree": 3, "disagree": 0}, "mean_difference": -0.217, "mean_absolute_difference_as_percent_of_the_mean_size": 2.4, "mean_absolute_difference_in_changes_between_members_as_percent_of_their_mean_size": 22.8}, "r²SCAN-D4 against ωB97M-V": {"on_each_member's_sign": {"agree": 3, "disagree": 0}, "on_each_pair's_order": {"agree": 3, "disagree": 0}, "mean_difference": -0.48, "mean_absolute_difference_as_percent_of_the_mean_size": 5.4, "mean_absolute_difference_in_changes_between_members_as_percent_of_their_mean_size": 19.0}, "B2GP-PLYP-D3(BJ) against ωB97M-V": {"on_each_member's_sign": {"agree": 3, "disagree": 0}, "on_each_pair's_order": {"agree": 3, "disagree": 0}, "mean_difference": -0.38, "mean_absolute_difference_as_percent_of_the_mean_size": 4.2, "mean_absolute_difference_in_changes_between_members_as_percent_of_their_mean_size": 43.0}, "CCSD(T) against ωB97M-V": {"on_each_member's_sign": {"agree": 3, "disagree": 0}, "on_each_pair's_order": {"agree": 3, "disagree": 0}, "mean_difference": -0.297, "mean_absolute_difference_as_percent_of_the_mean_size": 3.3, "mean_absolute_difference_in_changes_between_members_as_percent_of_their_mean_size": 31.6}}}, {"quantity": "the adiabatic ionisation energy, in eV", "methods_and_checks": ["Single points in PySCF, in a triple-zeta basis with diffuse functions (quadruple zeta for CCSD(T)), on ωB97X-D3(BJ) structures, with a shared spin–orbit shift and, unless the value is vertical, zero-point energy. A member may never have been made. Each ion has the lowest form that any start reached. Other isomers weren't searched for, and may lie lower. The check that follows covers only the members that are marked as within it. On 23 measured adiabatic ionisation energies of transition metals' compounds (small oxides, carbonyls, Cp compounds and three monofluorides), ωB97M-V is off by a mean of 0.22 eV (2.9%), which passes the limit of 5% that was set beforehand, as do its trends."], "members": [{"member": "MoCl3", "ωB97M-V": 9.11, "PBE0-D3(BJ)": 8.98, "r²SCAN-D4": 8.77, "B2GP-PLYP-D3(BJ)": 8.86, "CCSD(T)": 8.98}, {"member": "MoCl2I", "ωB97M-V": 8.84, "PBE0-D3(BJ)": 8.67, "r²SCAN-D4": 8.48, "B2GP-PLYP-D3(BJ)": 8.49, "CCSD(T)": 8.64}, {"member": "MoI3", "ωB97M-V": 8.49, "PBE0-D3(BJ)": 8.22, "r²SCAN-D4": 8.04, "B2GP-PLYP-D3(BJ)": 7.92, "CCSD(T)": 8.15}], "agreement": {"margin": 0.05, "all methods": {"on_each_member's_sign": {"agree": 3, "disagree": 0}, "on_each_pair's_order": {"agree": 3, "disagree": 0}}, "PBE0-D3(BJ) against ωB97M-V": {"on_each_member's_sign": {"agree": 3, "disagree": 0}, "on_each_pair's_order": {"agree": 3, "disagree": 0}, "mean_difference": -0.19, "mean_absolute_difference_as_percent_of_the_mean_size": 2.2, "mean_absolute_difference_in_changes_between_members_as_percent_of_their_mean_size": 22.6}, "r²SCAN-D4 against ωB97M-V": {"on_each_member's_sign": {"agree": 3, "disagree": 0}, "on_each_pair's_order": {"agree": 3, "disagree": 0}, "mean_difference": -0.383, "mean_absolute_difference_as_percent_of_the_mean_size": 4.3, "mean_absolute_difference_in_changes_between_members_as_percent_of_their_mean_size": 17.7}, "B2GP-PLYP-D3(BJ) against ωB97M-V": {"on_each_member's_sign": {"agree": 3, "disagree": 0}, "on_each_pair's_order": {"agree": 3, "disagree": 0}, "mean_difference": -0.39, "mean_absolute_difference_as_percent_of_the_mean_size": 4.4, "mean_absolute_difference_in_changes_between_members_as_percent_of_their_mean_size": 51.6}, "CCSD(T) against ωB97M-V": {"on_each_member's_sign": {"agree": 3, "disagree": 0}, "on_each_pair's_order": {"agree": 3, "disagree": 0}, "mean_difference": -0.223, "mean_absolute_difference_as_percent_of_the_mean_size": 2.5, "mean_absolute_difference_in_changes_between_members_as_percent_of_their_mean_size": 33.9}}}, {"quantity": "the adiabatic electron affinity, in eV", "methods_and_checks": ["Single points in PySCF, in a triple-zeta basis with diffuse functions (quadruple zeta for CCSD(T)), on ωB97X-D3(BJ) structures, with a shared spin–orbit shift and, unless the value is vertical, zero-point energy. A member may never have been made. Each ion has the lowest form that any start reached. Other isomers weren't searched for, and may lie lower. The check that follows covers only the members that are marked as within it. On 36 measured adiabatic electron affinities of transition metals' compounds (mostly oxides and carbonyls, with only two halides), ωB97M-V is off by a mean of 0.20 eV (9.8%), which passes the limit of 12% that was set beforehand, as do its trends."], "members": [{"member": "MoCl3", "ωB97M-V": 2.52, "PBE0-D3(BJ)": 2.4, "r²SCAN-D4": 2.31, "B2GP-PLYP-D3(BJ)": 2.39, "CCSD(T)": 2.48}, {"member": "MoCl2I", "ωB97M-V": 2.74, "PBE0-D3(BJ)": 2.58, "r²SCAN-D4": 2.48, "B2GP-PLYP-D3(BJ)": 2.55, "CCSD(T)": 2.66}, {"member": "MoI3", "ωB97M-V": 3.15, "PBE0-D3(BJ)": 2.94, "r²SCAN-D4": 2.82, "B2GP-PLYP-D3(BJ)": 2.81, "CCSD(T)": 2.97}], "agreement": {"margin": 0.05, "all methods": {"on_each_member's_sign": {"agree": 3, "disagree": 0}, "on_each_pair's_order": {"agree": 3, "disagree": 0}}, "PBE0-D3(BJ) against ωB97M-V": {"on_each_member's_sign": {"agree": 3, "disagree": 0}, "on_each_pair's_order": {"agree": 3, "disagree": 0}, "mean_difference": -0.163, "mean_absolute_difference_as_percent_of_the_mean_size": 5.8, "mean_absolute_difference_in_changes_between_members_as_percent_of_their_mean_size": 14.3}, "r²SCAN-D4 against ωB97M-V": {"on_each_member's_sign": {"agree": 3, "disagree": 0}, "on_each_pair's_order": {"agree": 3, "disagree": 0}, "mean_difference": -0.267, "mean_absolute_difference_as_percent_of_the_mean_size": 9.5, "mean_absolute_difference_in_changes_between_members_as_percent_of_their_mean_size": 19.0}, "B2GP-PLYP-D3(BJ) against ωB97M-V": {"on_each_member's_sign": {"agree": 3, "disagree": 0}, "on_each_pair's_order": {"agree": 3, "disagree": 0}, "mean_difference": -0.22, "mean_absolute_difference_as_percent_of_the_mean_size": 7.8, "mean_absolute_difference_in_changes_between_members_as_percent_of_their_mean_size": 33.3}, "CCSD(T) against ωB97M-V": {"on_each_member's_sign": {"agree": 3, "disagree": 0}, "on_each_pair's_order": {"agree": 3, "disagree": 0}, "mean_difference": -0.1, "mean_absolute_difference_as_percent_of_the_mean_size": 3.6, "mean_absolute_difference_in_changes_between_members_as_percent_of_their_mean_size": 22.2}}}, {"quantity": "the peak of the total cross section for ionisation by electrons, in Å²", "methods_and_checks": ["The binary-encounter-Bethe (BEB) model, on PySCF's Hartree–Fock orbitals with its threshold moved to DFT's ionisation energy, or on G₀W₀'s levels from ωB97X-D3(BJ). Both have core potentials beyond Ne. On 1 measured peak cross section of a transition metal's compound, BEB on Hartree–Fock's levels is off by 0.30 Å² (2.0%), but that is too few to judge."], "members": [{"member": "MoCl3", "BEB on Hartree–Fock's levels": 13.3, "BEB on G₀W₀'s levels": 15.2}, {"member": "MoCl2I", "BEB on Hartree–Fock's levels": 14.9, "BEB on G₀W₀'s levels": 17.4}, {"member": "MoI3", "BEB on Hartree–Fock's levels": 19.6, "BEB on G₀W₀'s levels": 22.1}], "agreement": {"BEB on G₀W₀'s levels against BEB on Hartree–Fock's levels": {"on_each_member's_sign": {"agree": 3, "disagree": 0}, "on_each_pair's_order": {"agree": 3, "disagree": 0}, "mean_difference": 2.3, "mean_absolute_difference_as_percent_of_the_mean_size": 14.4, "mean_absolute_difference_in_changes_between_members_as_percent_of_their_mean_size": 9.5}}}, {"quantity": "the mean static electronic polarisability, in Å³", "methods_and_checks": ["ωB97M-V without its VV10 term, in PySCF, with all electrons in x2c-TZVPPall and diffuse functions. The polarisability is the electronic part alone, from the dipole in small static fields. The check that follows covers only the members that are marked as within it. On 16 measured polarisabilities (of hydrides, halides, three metallocenes and OsO4), ωB97M-V is off by a mean of 0.31 Å³ (3.6%), which passes the limit of 6% that was set beforehand, as do its trends."], "members": [{"member": "MoCl3", "ωB97M-V": 12.4}, {"member": "MoCl2I", "ωB97M-V": 15.8}, {"member": "MoI3", "ωB97M-V": 23.0}]}]}